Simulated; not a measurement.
{"formula": "Sr5Pd3", "space_group": "I4/mcm", "property": "relaxed structure and formation energy", "method": {"name": "r²SCAN", "program": "dft", "known_error": "On alloys and other crystals with few anions or none in our tests, it missed measured formation enthalpies by 0.05 eV per atom and volumes by 1.5% on average. Its competing phases and elements may have used any of our builds. Put on one zero, their energies agreed within 0.13 meV per atom in nine of ten, but about one magnetic run in fifty ended in another state."}, "notes": ["A learned potential took the relaxation's first steps, and DFT finished it. No distortion of lower symmetry was looked for, except any that an order of spins or orbitals brings, so the crystal may be unstable against one.", "The hull is built from a list of measured and predicted phases of these elements, in the same method. Most of those were relaxed by a learned potential and then loosely by DFT, which in a few left the potential's cell as it was.", "In our tests the cohesive energies of 22 transition metals missed by 0.4 eV per atom on average, and a compound carries its elements' errors in proportion.", "The states at the Fermi level are averaged over about 0.1 eV.", "A label such as Sr1 counts that element's sites, in the structure's order.", "Our list of phases has no other structure of this formula, so none was compared."], "values": {"formation_energy_eV_per_atom": -0.486, "energy_above_hull_meV_per_atom": 24, "cohesive_energy_eV_per_atom": 3.15, "band_gap_eV": 0.0, "states_at_fermi_level_per_eV_per_atom": 0.46, "unenhanced_sommerfeld_coefficient_mJ_per_K2_per_mol_of_atoms": 1.08, "density_g_per_cm3": 5.02, "volume_Å3_per_atom": 31.3, "magnetic_order": "none", "dimensions_of_bonding": 3, "is_polar": false, "nearest_neighbours_Å": {"Pd–Pd": 2.76, "Sr–Pd": 3.21}, "neighbours": {"Sr1": "6 Pd (4 at 3.23 and 2 at 3.81 Å) and 8 Sr at 3.69 Å", "Sr2": "5 Pd (1 at 3.21, 2 at 3.23 and 2 at 3.43 Å) and 4 Sr (2 at 3.69, 1 at 3.76 and 1 at 3.95 Å)", "Pd1": "10 Sr (8 at 3.43 and 2 at 3.81 Å)", "Pd2": "1 Pd at 2.76 Å and 8 Sr (2 at 3.21 and 6 at 3.23 Å)"}, "lowest_mixture_of_other_formulas": [{"formula": "Sr3Pd2", "space_group": "R-3", "share_of_atoms": 0.75, "formation_energy_eV_per_atom": -0.538, "structure_is_by_analogy": true}, {"formula": "Sr7Pd3", "space_group": "Pnma", "share_of_atoms": 0.25, "formation_energy_eV_per_atom": -0.425, "structure_is_by_analogy": true}], "energy_above_that_mixture_meV_per_atom": 24}, "structure": {"cell": {"a": 8.106, "c": 15.245}, "sites": [["Sr", "4c", 0, 0, 0], ["Sr", "16l", 0.1723, 0.6723, 0.1412], ["Pd", "4a", 0, 0, 0.25], ["Pd", "8h", 0.3798, 0.8798, 0]], "relaxed_in": "r²SCAN", "before_relaxation": {"source": "a calculated one from the Alexandria database", "space_group": "P4/ncc", "origin_choice": 2, "cell": {"a": 8.158, "c": 15.247}, "sites": [["Sr", "4c", 0.25, 0.25, 0.2458], ["Sr", "16g", 0.0766, 0.5808, 0.1088], ["Pd", "4c", 0.25, 0.25, 0.0035], ["Pd", "8f", 0.1279, 0.8721, 0.25]]}}, "notes_on_the_results": {"notes": ["The crystal's relaxation began in space group P4/ncc with 32 atoms in the primitive cell, and ended within 0.03 Å of the higher symmetry of space group I4/mcm.", "The formation energy is relative to fcc Sr (ferromagnetic in r²SCAN, unlike the real metal; the moments lower that metal by about 8 meV per Sr atom) and fcc Pd (ferromagnetic in r²SCAN, unlike the real metal; the moments lower that metal by about 10 meV per Pd atom).", "No lower state came from starting with parallel or opposed spins. The relaxation ended with a net 0.21 μB in its cell of 16 atoms, which counts as only a trace, so the final run had no spin."]}, "run_times": {"relaxation_and_ground_state": ["The learned potential PET-MAD, first guess at the structure, which DFT may not use (32 atoms): 14 s on 4 vCPUs (AMD EPYC).", "r²SCAN single point, 8 runs: from 11 s (16 atoms, 75 k-points, light settings) to 58 s (32 atoms, 8 k-points, spin-polarised) on 4 vCPUs (Intel Xeon), summing to 4.5 min.", "r²SCAN single point, 17 runs: from 11 s (32 atoms, 36 k-points, light settings) to 9.6 min (64 atoms, 18 k-points, spin-polarised, light settings) on 16 vCPUs (Intel Xeon), summing to 25 min.", "r²SCAN relaxation, 6 runs: from 28 s (32 atoms, 75 k-points, 2 steps) to 3.3 min (32 atoms, 75 k-points, spin-polarised, 6 steps) on 16 vCPUs (Intel Xeon), summing to 7.6 min.", "r²SCAN single point with band energies (16 atoms, 5×5×5 k-mesh, bands at 61 k-points): 24 s on 16 vCPUs (Intel Xeon).", "Together these used 9.2 vCPU-hours."]}}